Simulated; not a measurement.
{"formula": "EuHgSn", "space_group": "P6_3mc", "property": "Mössbauer parameters", "of": {"nucleus": "151Eu"}, "method": {"name": "r²SCAN", "program": "dft", "known_error": "In our tests its isomer shifts missed 26 measured ones by 1.3 mm/s on average, of a range of 14."}, "notes": ["The parameters are for atoms at rest. Velocities are for the γ ray of 21.54 keV. The coupling is eQVzz, for the ground level's tabulated quadrupole moment Q of +903 mb (Stone, IAEA, INDC(NDS)-0833, 2021).", "The isomer shift is against EuF₃, from the density at the nucleus by a straight line that is fitted to the measured shifts of 26 sites. It spreads the shifts of Eu(II) about half as widely again as they are measured. For Eu(III) it has held only in oxides and a fluoride. Beside Cl and Br, r²SCAN left that ion partly divalent, and its shift 4 mm/s too low. We haven't compared this nucleus's calculated couplings with measured ones.", "Spin–orbit coupling is left out, which can move the gradients at and beside Eu, Hg and Sn. In our tests it moved some heavy elements' by next to nothing, and Bi's in Bi₂Se₃ by over half.", "The gradients are those of the magnetic state, whose order, uneven filling of the orbitals or slight distortion can give a site a gradient or an asymmetry that the structure's symmetry forbids.", "In a metal, Eu that is really trivalent or of intermediate valence can come out too nearly divalent, with a shift that is several mm/s too low.", "The remaining notes are on the crystal's structure and ground state.", "r²SCAN puts Eu's filled 4f levels too high, which narrows the gap of a compound of divalent Eu or closes it, and its volume can be 5% too small.", "r²SCAN can choose the wrong magnetic order in a metal."], "caution": "The crystal's structure or ground state is in some doubt; see the notes after the results.", "structure": {"cell": {"a": 4.919, "c": 7.916}, "sites": [["Eu", "2a", 0, 0, 0], ["Hg", "2b", "1/3", "2/3", 0.1946], ["Sn", "2b", "1/3", "2/3", 0.7841]], "relaxed_in": "r²SCAN", "starting_structure": "a calculated one from the Materials Project"}, "values": {"sites": {"Eu": {"isomer_shift_mm_per_s": -10.8, "quadrupole_coupling_mm_per_s": 1.47, "Vzz_1e21_V_per_m2": 1.17, "asymmetry": 0, "Vzz_axis": "along c"}}}, "ground_state": {"method": "r²SCAN", "program": "dft", "energy_above_hull_meV_per_atom": 0, "magnetic_order": "ferromagnetic", "kind_of_order_is_decided_in_this_method": false}, "notes_on_the_results": {"notes": ["No hyperfine field is given, since in our tests at Eu and Gd its contact part was 3 to 8 times the whole measured field.", "The remaining notes are on the crystal's structure and ground state.", "Learned potentials relaxed some other structures of this formula and put them higher, and DFT didn't calculate them, so one may still be lower.", "The magnetic order is undecided, since the lowest states are too close to rank with confidence.", "Spin–orbit coupling takes the ground state's density of states at the Fermi level from 0.14 to 0.18 per eV per atom."]}, "run_times": {"this_property": ["r²SCAN single point with electric field gradients, 2 runs (6 atoms, spin-polarised): 39 s (1,352 k-points) and 70 s (3,179 k-points) on 16 vCPUs (AMD EPYC)."]}}